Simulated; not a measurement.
{"formula": "As2S3", "space_group": "P2_1/c", "property": "relaxed structure and ground state", "method": {"name": "revPBE", "program": "dft", "in_general": "The crystal is relaxed with density functional theory in a plane-wave PAW code, using revPBE, a GGA functional, with spin. DFT starts from a learned potential's guess (PET-MAD or PET-OMat) where that lies near the starting structure, and from the starting structure too where the guess goes far. A few collinear magnetic orders are tried wherever a moment survives, and the relaxation keeps the starting symmetry unless such an order lowers it. All this is at 0 K, for perfectly ordered crystals, without zero-point energy, spin–orbit coupling, a Hubbard U or long-range dispersion forces."}, "caution": "Some of these results are doubtful; see the notes after them.", "values": {"volume_Å3_per_atom": 40.99, "density_g_per_cm3": 1.99, "formation_energy_eV_per_atom": -0.122, "band_gap_eV": 2.37, "least_direct_gap_eV": 2.48, "magnetic_order": "none"}, "structure": {"cell": {"a": 5.007, "b": 14.432, "c": 12.396, "beta": 113.74}, "sites": [["As", "4e", -0.1493, 0.3, 0.103], ["As", "4e", 0.1495, 0.1993, -0.098], ["S", "4e", 0.2425, 0.733, 0.2471], ["S", "4e", -0.0526, 0.1625, 0.0333], ["S", "4e", 0.6135, 0.6633, 1.0278]], "relaxed_in": "revPBE", "starting_structure": "a measured one from the Crystallography Open Database", "before_relaxation": {"space_group": "P2_1/c", "cell": {"a": 4.256, "b": 9.577, "c": 12.191, "beta": 109.75}, "sites": [["As", "4e", 0.098, 0.3083, 0.2353], ["As", "4e", 0.374, 0.1788, 0.0132], ["S", "4e", 0.0634, 0.7065, 0.1223], ["S", "4e", 0.1627, 0.1028, 0.1526], ["S", "4e", 0.3934, 0.6213, 0.9015]]}}, "measured": ["The calculation began from the structure of COD 9008211 (Mullen and Nowacki, Zeitschrift für Kristallographie 136, 48, 1972)."], "notes_on_the_results": {"notes": ["Relaxed As₂S₃: space group P2_1/c, 20 atoms in the primitive cell, 40.99 Å³ per atom, 1.99 g/cm³", "Neighbours: As1 has 3 S (1 at 2.29 and 2 at 2.30 Å) [AsS₃ trigonal pyramid]. As2 has 3 S (1 at 2.29 and 2 at 2.30 Å) [AsS₃ trigonal pyramid]. S1 has 2 As at 2.30 Å (95° apart). S2 has 2 As at 2.29 and 2.30 Å (107° apart). S3 has 2 As at 2.29 and 2.30 Å (107° apart).", "The strongest bonds, judged by their lengths, form layers, and the shortest contact between those is S–S at 4.83 Å.", "DFT ends in this structure from a learned potential's guess. From the starting structure it ends in a similar one, which isn't clearly lower.", "Formation energy: −0.122 eV per atom, from grey As (space group R-3m) and orthorhombic S₈ (space group Fddd).", "Magnetism: no moments survive from a start with parallel spins.", "Band gap (revPBE): 2.37 eV, indirect, from the zone-boundary point k = (0.5, 0, 0) to Γ. The least direct gap is 2.48 eV, at a point near k = (0, 0, 0.13). Here k is in the reciprocal axes of the conventional cell."], "on_the_method": {"caveats": ["Its layers, chains or molecules are all but unbound in this functional, so its volume probably depends on where the relaxation stopped."]}}, "run_times": {"this_calculation": ["revPBE single point, 2 runs (20 atoms, 20 k-points, spin-polarised): 60 to 85 s each on 4 vCPUs (Intel Xeon).", "revPBE relaxation, unconverged (20 atoms, 20 k-points, 30 steps): 1.9 min on 16 vCPUs (Intel Xeon).", "revPBE relaxation, 6 runs (20 atoms): from 21 s (8 k-points, 2 steps) to 7.1 min (12 k-points, 17 steps) on 4 vCPUs, summing to 21 min.", "revPBE relaxation, 2 runs (20 atoms, 48 k-points, 2 steps): 29 to 35 s each on 16 vCPUs (AMD EPYC).", "revPBE single point with band energies (20 atoms, 12 k-points, bands at 28 k-points): 8 s on 16 vCPUs (AMD EPYC).", "revPBE single point with band energies, 2 runs (20 atoms, 12 k-points, bands at 10 k-points): 26 to 36 s each on 4 vCPUs (AMD EPYC).", "Together these used 2.4 vCPU-hours."]}}